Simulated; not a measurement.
{"formula": "Hf3SnO8", "space_group": "P2", "property": "point defect", "of": {"defect": "F on O's site", "site": ["O", "2e", 0.2752, 0.2105, 0.8249]}, "method": {"name": "HSE06 supercell at one k-point, with the atoms held where r²SCAN left them after a search in PBEsol, and corrected for its size", "program": "VASP 6.6.1, with our DFT code for the band gap and the permittivities, and pydefect 0.10.1 for the correction", "known_error": "Twenty donors' levels were 0.13 eV from measured ones on average, but the eight deeper than 0.1 eV were 0.3 off and the worst 1.2."}, "notes": ["VASP then ran HSE06 on three of the defect's structures and on the perfect cell, with the atoms held. Those are the states that were stable in r²SCAN or might become so, and the hybrid hasn't tested any other charge. The valence-band top is the perfect cell's highest level, moved by r²SCAN's step from its k-point to the true top, and the gap of 5.5 eV is HSE06's by our DFT code. These values leave out spin–orbit coupling, which hardly changes the ground state's gap.", "Only the nearest neighbours are listed, so longer bonds may be left out.", "The remaining notes are on the crystal's structure and ground state.", "The gap in r²SCAN is typically 20 to 30% too narrow, by our tests."], "caution": "Some of these results are doubtful; see the notes after them.", "values": {"host_band_gap_eV": 5.51, "stable_charges": [1, -1], "transition_levels": [{"charges": "+1/-1", "above_valence_band_eV": 4.34, "below_conduction_band_eV": 1.17}]}, "structure": {"cell": {"a": 4.882, "b": 5.728, "c": 5.217, "beta": 90.51}, "sites": [["Hf", "1a", 0, 0, 0], ["Hf", "1b", 0, 0.6424, 0.5], ["Hf", "1c", 0.5, 0.4998, 0], ["Sn", "1d", 0.5, 0.1474, 0.5], ["O", "2e", 0.2208, 0.7115, 0.83], ["O", "2e", 0.231, 0.9239, 0.329], ["O", "2e", 0.2729, 0.4225, 0.3251], ["O", "2e", 0.2752, 0.2105, 0.8249]], "relaxed_in": "r²SCAN", "starting_structure": "a calculated one from the Materials Project"}, "ground_state": {"method": "r²SCAN", "program": "our DFT code", "energy_above_hull_meV_per_atom": 34, "magnetic_order": "none"}, "notes_on_the_results": {"notes": ["Charges from +1 to −1 were calculated, in a supercell of 96 atoms whose images lie 11.3 Å apart. There, at one mean-value k-point, away from Γ, VASP relaxed 13 defect structures with PBEsol, and then, with r²SCAN, the best at each charge that the defect held. A relaxation stops, often at its first step in the second functional, once it is predicted to gain under 4 meV more in the first or 8 meV in the second, and that gain is counted. One that runs out of steps may have up to 50 meV left. The size correction (after Kumagai and Oba) uses a static permittivity of 17 to 21 by axis. Of three sites it is on the one that is lowest at a charge of +1, by 0.01 and 0.03 eV in PBEsol. Its other charges were started only there, and on another site its levels may differ. Of the four sites that O has, only three were calculated.", "As the Fermi level rises through the gap, the defect's charge goes from +1 to −1. (+1/−1) lies 4.34 eV above the valence-band top and 1.17 eV below the conduction-band bottom. It takes more than one electron at once (negative U), and there the charge 0 lies 0.27 eV higher.", "Counting from the valence-band top, the study from r²SCAN's energies, in the same gap, has (+1/−1) at 4.34 eV.", "At a charge of +1, it has 2 Hf at 2.15 to 2.33 Å and 1 Sn at 2.23 Å, where O had 2 Hf at 2.03 to 2.18 Å and 1 Sn at 2.06 Å. At a charge of −1, it has 2 Hf at 2.03 to 2.17 Å, where O had 2 Hf at 2.03 to 2.18 Å and 1 Sn at 2.06 Å (of which 1 Sn is now 2.65 Å away), and lies 0.6 Å off the site.", "HSE06 often makes so wide a gap too narrow, by a few tenths of an eV or, in the widest, by over 2 eV, so levels may lie further from one edge or both than is given, and one just inside the true gap may be missed."]}, "run_times": {"this_property": ["Our DFT code, r²SCAN single point (12 atoms, 72 k-points): 16 s on 4 vCPUs (Intel Xeon Platinum 8488C).", "Our DFT code, HSE06 single point with band energies (12 atoms, 36 k-points, bands at 2 k-points): 48 s on 16 vCPUs (AMD EPYC).", "Our DFT code, r²SCAN single point with band energies (12 atoms, 128 k-points, bands at 4 k-points): 18 s on 4 vCPUs (Intel Xeon 6975P-C).", "Our DFT code, r²SCAN DFPT Γ-point phonons, permittivity and Born charges with their ground state (12 atoms, 72 k-points, further k-points of its own for the field's response): 28 s on 16 vCPUs (AMD EPYC).", "pydefect, finite-size charge corrections, 14 runs: 2 to 4 s each on 4 vCPUs, summing to 31 s.", "Its runs, timed or not, include those on the perfect crystal, and the semilocal search for the defect's structures."]}}